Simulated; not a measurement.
{"formula": "Ni2InSbO6", "space_group": "R3", "property": "orbital make-up of the electronic states", "method": {"name": "r²SCAN+U (U = 2.4 eV on Ni), with Löwdin's projections of the states", "program": "our DFT code", "known_error": "In our tests on eleven compounds of Cr to Ni, VASP's U, which acts on other orbitals than our DFT code's, gave the d states 1 to 9 points more of the valence edge, in one made the lowest empty state another band's, and moved the d states' centre up by up to 0.4 eV and the anion's p down by up to 0.6 in the five where those were compared, while another choice of orbitals often changes a share by 10 to 60% of itself."}, "notes": ["Our DFT code projects the states on free atoms' orbitals, made orthogonal by Löwdin's method, and our own script averages over energy, so counts and shares are approximate.", "A shell's centre is the mean energy of the middle 80% of its filled states, over all its element's atoms, and its marks are the means around their 10% and 90% points. Its count includes its share of the bonds, so a formally empty shell has one too.", "What a shell has below the lowest energy that is counted, as in the 2s bands of N, O and F, is left out, so its count can be short.", "Energies are from the valence-band top, and states are counted down to −12 eV, or −17 for In 5s and Sb 5s. A shell may have gaps between its marks, so its centre is a mean and needn't be a level. Weight in a distant band can pull a mark far out, and the centre too.", "The U lowers the filled states of the shell that it acts on and raises the empty ones, so these figures depend on its size.", "The shares of the highest filled and the lowest empty state are means over any states that are degenerate with them. Those within 0.3 eV can differ, since a flatter band nearby can outweigh that state.", "These states are calculated without spin–orbit coupling, which would split In 5p and Sb 5p.", "The remaining notes are on the crystal's structure and ground state.", "In our tests on oxides of divalent Mn or Ni, the gap in r²SCAN with a U was mostly too narrow, by up to 1.8 eV.", "r²SCAN+U can choose the wrong magnetic order, or give one to a crystal that really has none."], "caution": "Some of these results are doubtful; see the notes after them.", "structure": {"cell": {"a": 5.228, "c": 14.067}, "sites": [["Ni", "3a", 0, 0, 0], ["Ni", "3a", 0, 0, 0.4946], ["In", "3a", 0, 0, 0.2064], ["Sb", "3a", 0, 0, 0.6972], ["O", "9b", 0.0137, 0.7162, 0.6015], ["O", "9b", 0.0254, 0.3468, 0.7625]], "relaxed_in": "r²SCAN+U (U = 2.4 eV on Ni)", "starting_structure": "a calculated one from the Materials Project"}, "values": {"filled_shells": {"Ni 3d": {"electrons_per_atom": 8.2, "centre_eV": -2.41, "lower_mark_eV": -5.0, "upper_mark_eV": -0.7}, "In 5s": {"electrons_per_atom": 0.5, "centre_eV": -5.42, "lower_mark_eV": -7.5, "upper_mark_eV": -2.3}, "In 5p": {"electrons_per_atom": 0.7, "centre_eV": -4.08, "lower_mark_eV": -6.3, "upper_mark_eV": -1.7}, "Sb 5s": {"electrons_per_atom": 0.7, "centre_eV": -8.23, "lower_mark_eV": -9.1, "upper_mark_eV": -5.2}, "Sb 5p": {"electrons_per_atom": 1.1, "centre_eV": -4.95, "lower_mark_eV": -6.3, "upper_mark_eV": -2.4}, "O 2p": {"electrons_per_atom": 5.1, "centre_eV": -2.9, "lower_mark_eV": -5.8, "upper_mark_eV": -0.7}}, "shares_within_0.3_eV_of_the_valence_band_top_percent": {"O 2p": 64, "Ni 3d": 33, "the rest": 2}, "shares_within_0.3_eV_of_the_conduction_band_bottom_percent": {"O 2p": 20, "In 5s": 20, "Sb 5s": 17, "In 5p": 1, "Ni 3d": 1, "the rest": 41}, "shares_of_the_highest_filled_state_percent": {"O 2p": 67, "Ni 3d": 30, "the rest": 2}, "shares_of_the_lowest_empty_state_percent": {"In 5s": 21, "Sb 5s": 17, "O 2p": 16, "the rest": 45}}, "ground_state": {"method": "r²SCAN+U", "program": "our DFT code", "energy_above_hull_meV_per_atom": 3, "magnetic_order": "ferrimagnetic"}, "notes_on_the_results": {"notes": ["The rest of the states lies in shells that aren't named, such as most elements' outer s, or in no orbital, as between the atoms. At the conduction-band bottom it is so large that the named shells are a poor description. Most metals' empty p shells aren't projected on, so their neighbours' counts and shares take in part of that weight.", "The remaining notes are on the crystal's structure and ground state.", "Its opposed Ni moments are equal, as in an antiferromagnet, and it counts as ferrimagnetic only because no symmetry relates their sites."]}, "run_times": {"this_property": ["Our DFT code, r²SCAN+U single point with density of states (10 atoms, 6×6×6 k-mesh, 13×13×13 k-mesh for the density of states, spin-polarised): 60 s on 16 vCPUs (Intel Xeon)."]}}